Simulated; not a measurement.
{"material": "amorphous Ca₀.₇Nb₀.₃O₁.₄₅ on InGaP₂", "family": "amorphous insulators on silicon, germanium and other cubic channels", "design": {"channel": "InGaP2", "host": "Ca", "guest": "Nb", "share": 0.3, "nitrogen": 0}, "what": "one periodic stack of amorphous Ca₀.₇Nb₀.₃O₁.₄₅ and InGaP₂(001), with two interfaces", "formula": "Ca38Ga24In24Nb16O90P40", "method": "A stack is periodic, with two abrupt interfaces on InGaP₂(001), and has no native oxide, interlayer, hydrogen or fixed charge. Both of the channel's faces end in Ga and In. The insulator has just enough extra anions to take the electrons of the faces' cut bonds. The channel is an unstrained, ordered cell of eight atoms, and not a random alloy. The insulator was melted and quenched between the faces by the learned potential PET-MAD, with every mass set to 25 u, under restraints that keep the channel whole, its back bonds free of anions, the anions apart and the film unpolarised. Then r²SCAN relaxed it for up to about eight steps at one k-point, with the channel's inner planes held, and lined up the two sides by the potentials at their atoms. The insulator's edges are medians over 6 cells of the glass alone, which PET-MAD quenched and r²SCAN relaxed. They are from PBE0 with 1/ε∞ of exact exchange, in one snapshot of PET-MAD's zero-point and 300 K vibrations. The channel's edges are HSE06's at r²SCAN's lattice, with the valence edge raised as spin–orbit coupling raises r²SCAN's. The code is our DFT code, but for the channel's lattice and spin–orbit shift and the glass's ε∞, which are VASP's.", "check_against_measurements": {"summary": "This method failed its check, against internal photoemission from one group on 12 channels and photoemission from seven groups on silicon. Between channels, a change in the insulator's conduction edge over the channel's valence edge was 0.68 eV off (root mean square), where 0.5 was allowed and predicting no change gives 0.70. A change of insulator was 0.69 eV off for electrons, against 0.64, and 0.87 for holes, against 0.92. Without silica, both were about twice as far off as predicting no change. Against internal photoemission, the conduction edges of insulators other than silica lay 0.5 eV too low on silicon, on average, and 0.5 eV too high on germanium. Barriers for holes were 0.7 eV too high on average, and Al₂O₃'s and HfO₂'s on silicon 0.9 to 2.3 eV too high. Nine of the alloy channels weren't compared, SiGe among them. The channel's gap, which the barrier for electrons subtracts, is unchecked, as are the density, the permittivity and the bonds.", "properties": {}}, "caveats": ["The potential feels no long-range field, and it sets where the ions near the interface end up, and so the interface's dipole. Melting eight pairs again in r²SCAN moved their mean barriers by up to 0.7 eV, and the standard errors leave that out.", "A stack has a gap if r²SCAN gives it over 0.3 eV at its one k-point. The others are averaged in, and the mean is unsound if they are the majority.", "By our own rule, a cell is partly crystallised if its cations' strongest Bragg peak is over half a perfect crystal's. Glassy ones have 0.15 to 0.4 of it, and some lie between.", "The hybrid's gaps of these glasses can miss those of real films by about 2 eV either way. Silica's is 9.9 eV against a measured 8.9 (Afanas'ev and Stesmans, 2000)."], "this_stack": {"electron_barrier_ev": 1.387, "hole_barrier_ev": 2.776, "r2scan_gap_at_one_k_point_ev": 2.074}, "mean_of_all_stacks": {"electron_barrier_ev": 1.477, "hole_barrier_ev": 2.686, "percent_with_a_gap": 100.0}, "partly_crystallised": false, "strongest_bragg_peak_of_the_cations": 0.165, "mean_atom_of_the_channel_faces": {"bonds_to_insulator_anions": 2.125, "bonds_to_insulator_cations": 0.125, "bonds_along_the_face": 0.0, "share_with_under_four_bonds": 0.0}, "largest_force_left_ev_angstrom": 0.188, "quench_ps": 13.8, "structure_from_learned_potential": {"lattice_angstrom": [[11.355, 0.0, 0.0], [0.0, 11.355, 0.0], [0.0, 0.0, 35.334]], "sites_fractional": [["Ga", 0.9925, 0.0132, 0.3967], ["In", 0.2854, 0.2752, 0.4045], ["Ga", 0.0221, 0.5267, 0.3993], ["In", 0.2568, 0.7416, 0.3981], ["Ga", 0.5093, 0.9824, 0.3946], ["In", 0.715, 0.2164, 0.4043], ["Ga", 0.5147, 0.4986, 0.4024], ["In", 0.8067, 0.775, 0.4181], ["P", 0.1223, 0.3736, 0.3649], ["P", 0.39, 0.1263, 0.3612], ["P", 0.1171, 0.8776, 0.3621], ["P", 0.3993, 0.6225, 0.361], ["P", 0.6157, 0.3676, 0.363], ["P", 0.8761, 0.1362, 0.3591], ["P", 0.6333, 0.8532, 0.363], ["P", 0.8867, 0.6385, 0.3644], ["Ga", 0.0015, 0.253, 0.3217], ["In", 0.2512, 0.0031, 0.3214], ["Ga", 0.0008, 0.7527, 0.3216], ["In", 0.2524, 0.5008, 0.3221], ["Ga", 0.5003, 0.2493, 0.3204], ["In", 0.7471, 0.9957, 0.322], ["Ga", 0.5077, 0.7528, 0.3213], ["In", 0.7531, 0.504, 0.3239], ["P", 0.1144, 0.125, 0.2812], ["P", 0.3856, 0.375, 0.2812], ["P", 0.1144, 0.625, 0.2812], ["P", 0.3856, 0.875, 0.2812], ["P", 0.6144, 0.125, 0.2812], ["P", 0.8856, 0.375, 0.2812], ["P", 0.6144, 0.625, 0.2812], ["P", 0.8856, 0.875, 0.2812], ["Ga", 0.0, 0.0, 0.241], ["In", 0.25, 0.25, 0.241], ["Ga", 0.0, 0.5, 0.241], ["In", 0.25, 0.75, 0.241], ["Ga", 0.5, 0.0, 0.241], ["In", 0.75, 0.25, 0.241], ["Ga", 0.5, 0.5, 0.241], ["In", 0.75, 0.75, 0.241], ["P", 0.1144, 0.375, 0.2008], ["P", 0.3856, 0.125, 0.2008], ["P", 0.1144, 0.875, 0.2008], ["P", 0.3856, 0.625, 0.2008], ["P", 0.6144, 0.375, 0.2008], ["P", 0.8856, 0.125, 0.2008], ["P", 0.6144, 0.875, 0.2008], ["P", 0.8856, 0.625, 0.2008], ["Ga", 0.0, 0.25, 0.1607], ["In", 0.25, 0.0, 0.1607], ["Ga", 0.0, 0.75, 0.1607], ["In", 0.25, 0.5, 0.1607], ["Ga", 0.5, 0.25, 0.1607], ["In", 0.75, 0.0, 0.1607], ["Ga", 0.5, 0.75, 0.1607], ["In", 0.75, 0.5, 0.1607], ["P", 0.1144, 0.125, 0.1205], ["P", 0.3856, 0.375, 0.1205], ["P", 0.1144, 0.625, 0.1205], ["P", 0.3856, 0.875, 0.1205], ["P", 0.6144, 0.125, 0.1205], ["P", 0.8856, 0.375, 0.1205], ["P", 0.6144, 0.625, 0.1205], ["P", 0.8856, 0.875, 0.1205], ["Ga", 0.0058, 0.9914, 0.0824], ["In", 0.2498, 0.2506, 0.0794], ["Ga", 0.0043, 0.4995, 0.0796], ["In", 0.251, 0.7469, 0.0761], ["Ga", 0.4932, 0.0059, 0.0803], ["In", 0.7432, 0.2567, 0.0809], ["Ga", 0.5021, 0.5059, 0.0765], ["In", 0.7489, 0.7503, 0.0779], ["P", 0.1159, 0.3738, 0.0376], ["P", 0.38, 0.1262, 0.0375], ["P", 0.1111, 0.8797, 0.0373], ["P", 0.3891, 0.6259, 0.0309], ["P", 0.6236, 0.3823, 0.035], ["P", 0.8757, 0.1101, 0.0484], ["P", 0.6121, 0.8896, 0.0415], ["P", 0.8864, 0.6172, 0.0381], ["Ga", 0.9998, 0.2134, 0.0109], ["In", 0.2434, 0.0049, 0.9925], ["Ga", 0.9703, 0.7686, 0.0001], ["In", 0.2739, 0.4673, 0.992], ["Ga", 0.5014, 0.252, 0.9991], ["In", 0.7347, 0.0293, 0.0002], ["Ga", 0.4941, 0.7917, 0.9966], ["In", 0.8049, 0.4542, 0.9949], ["O", 0.5492, 0.0929, 0.8136], ["Ca", 0.2442, 0.7833, 0.6543], ["Ca", 0.4486, 0.6152, 0.7009], ["O", 0.9237, 0.2569, 0.8913], ["Ca", 0.2544, 0.0125, 0.4375], ["Ca", 0.0355, 0.7102, 0.7504], ["Ca", 0.547, 0.523, 0.7872], ["O", 0.1653, 0.3808, 0.5909], ["O", 0.9182, 0.0818, 0.7299], ["O", 0.2491, 0.5814, 0.6402], ["O", 0.8673, 0.4867, 0.9427], ["O", 0.3043, 0.7558, 0.7113], ["Nb", 0.7431, 0.7431, 0.5101], ["O", 0.4037, 0.4672, 0.5251], ["O", 0.593, 0.6637, 0.5975], ["O", 0.3365, 0.6512, 0.4747], ["Ca", 0.5403, 0.0248, 0.6703], ["O", 0.6114, 0.2081, 0.6886], ["Nb", 0.7266, 0.8552, 0.9347], ["O", 0.815, 0.0932, 0.6601], ["O", 0.6115, 0.88, 0.7841], ["Ca", 0.025, 0.345, 0.9388], ["Ca", 0.6718, 0.2699, 0.8137], ["Ca", 0.9647, 0.7674, 0.5802], ["O", 0.1985, 0.307, 0.7565], ["O", 0.1003, 0.8666, 0.783], ["Ca", 0.9921, 0.2688, 0.4467], ["Ca", 0.9119, 0.2644, 0.6441], ["Ca", 0.7581, 0.2183, 0.929], ["Nb", 0.6573, 0.7716, 0.6306], ["O", 0.3788, 0.5052, 0.7509], ["O", 0.3868, 0.4253, 0.4295], ["O", 0.008, 0.2117, 0.5103], ["O", 0.7393, 0.1528, 0.8637], ["O", 0.438, 0.0418, 0.7396], ["O", 0.1047, 0.7349, 0.5296], ["Ca", 0.0635, 0.0644, 0.7756], ["O", 0.5998, 0.9207, 0.6119], ["O", 0.8005, 0.2347, 0.4562], ["O", 0.599, 0.1525, 0.9697], ["O", 0.696, 0.166, 0.7609], ["O", 0.0891, 0.1245, 0.9775], ["Ca", 0.3826, 0.2016, 0.8204], ["Nb", 0.9208, 0.6915, 0.6662], ["O", 0.7969, 0.0249, 0.9407], ["O", 0.9045, 0.1839, 0.5836], ["O", 0.756, 0.0934, 0.5289], ["O", 0.2414, 0.011, 0.9268], ["O", 0.6036, 0.5642, 0.4393], ["Ca", 0.2853, 0.8922, 0.7527], ["O", 0.8212, 0.7846, 0.8989], ["O", 0.0383, 0.769, 0.9535], ["Nb", 0.7795, 0.1495, 0.7116], ["Ca", 0.359, 0.3378, 0.5751], ["Ca", 0.4179, 0.0215, 0.5882], ["O", 0.0345, 0.0285, 0.8817], ["Nb", 0.8581, 0.5448, 0.8164], ["Nb", 0.3313, 0.4903, 0.4784], ["O", 0.6272, 0.5975, 0.7362], ["Nb", 0.1215, 0.4865, 0.6286], ["Ca", 0.7732, 0.0062, 0.5907], ["Ca", 0.9648, 0.9681, 0.6786], ["O", 0.9173, 0.4299, 0.7862], ["Ca", 0.7701, 0.4781, 0.4726], ["O", 0.0891, 0.9432, 0.5727], ["Ca", 0.9521, 0.6342, 0.9177], ["O", 0.3267, 0.2233, 0.6814], ["O", 0.7053, 0.4879, 0.8248], ["O", 0.3065, 0.1935, 0.4545], ["O", 0.188, 0.4644, 0.9407], ["Ca", 0.5135, 0.744, 0.4547], ["O", 0.0671, 0.3834, 0.665], ["O", 0.3991, 0.3394, 0.9688], ["O", 0.8899, 0.9354, 0.4276], ["O", 0.1544, 0.2573, 0.892], ["O", 0.2122, 0.9711, 0.4981], ["O", 0.5185, 0.1679, 0.619], ["O", 0.5761, 0.778, 0.676], ["Nb", 0.2345, 0.0957, 0.6749], ["O", 0.1817, 0.4393, 0.4857], ["O", 0.8158, 0.8494, 0.5422], ["O", 0.8888, 0.7972, 0.7065], ["O", 0.9614, 0.5413, 0.8578], ["O", 0.8618, 0.9809, 0.8296], ["O", 0.1745, 0.0231, 0.718], ["O", 0.0912, 0.1114, 0.4226], ["Ca", 0.7501, 0.0253, 0.4671], ["O", 0.4987, 0.331, 0.7885], ["Ca", 0.1071, 0.1487, 0.5851], ["O", 0.6098, 0.9311, 0.905], ["O", 0.6147, 0.761, 0.9603], ["O", 0.7778, 0.5986, 0.5324], ["Ca", 0.0472, 0.6069, 0.4796], ["O", 0.7833, 0.363, 0.5322], ["O", 0.3712, 0.1681, 0.8854], ["O", 0.8534, 0.6782, 0.469], ["O", 0.9716, 0.5788, 0.7003], ["O", 0.9756, 0.1993, 0.8166], ["O", 0.0935, 0.1196, 0.6475], ["O", 0.5273, 0.4037, 0.5987], ["Ca", 0.7062, 0.4891, 0.5817], ["Nb", 0.2538, 0.4422, 0.779], ["Ca", 0.9825, 0.8378, 0.8338], ["O", 0.3958, 0.9009, 0.9754], ["O", 0.2913, 0.1551, 0.5619], ["Ca", 0.4593, 0.2954, 0.7252], ["O", 0.8417, 0.3063, 0.7058], ["O", 0.822, 0.8278, 0.6245], ["O", 0.6762, 0.9891, 0.7178], ["O", 0.5278, 0.4238, 0.6785], ["Nb", 0.1904, 0.8712, 0.5389], ["O", 0.6905, 0.8337, 0.4619], ["O", 0.1289, 0.5408, 0.7709], ["Ca", 0.7233, 0.4779, 0.6958], ["O", 0.9507, 0.4622, 0.4417], ["O", 0.0458, 0.7959, 0.649], ["O", 0.3953, 0.8803, 0.4201], ["Nb", 0.5786, 0.3112, 0.6405], ["Nb", 0.8573, 0.2199, 0.5335], ["O", 0.2224, 0.0791, 0.8307], ["O", 0.3274, 0.9852, 0.6478], ["Ca", 0.2082, 0.1813, 0.5052], ["Ca", 0.0182, 0.3969, 0.7291], ["Ca", 0.4588, 0.0326, 0.9313], ["Ca", 0.7017, 0.7832, 0.7336], ["Nb", 0.907, 0.1243, 0.8573], ["O", 0.3324, 0.8356, 0.5642], ["O", 0.9912, 0.5877, 0.6163], ["O", 0.8816, 0.6949, 0.7949], ["Nb", 0.5827, 0.0292, 0.7643], ["O", 0.8357, 0.8552, 0.982], ["O", 0.7356, 0.3587, 0.6327], ["O", 0.7658, 0.6307, 0.6545], ["Nb", 0.2085, 0.1045, 0.8834], ["O", 0.6117, 0.0749, 0.4229], ["O", 0.1305, 0.63, 0.4221], ["O", 0.577, 0.7318, 0.5157], ["Ca", 0.319, 0.3565, 0.9093], ["Ca", 0.6703, 0.9658, 0.8459], ["Ca", 0.0571, 0.3609, 0.8441], ["O", 0.881, 0.2819, 0.9804], ["Ca", 0.0017, 0.9679, 0.9436], ["Ca", 0.4455, 0.6614, 0.5533], ["O", 0.2659, 0.401, 0.8309]]}, "structure_after_r2scan": {"lattice_angstrom": [[11.355, 0.0, 0.0], [0.0, 11.355, 0.0], [0.0, 0.0, 35.334]], "sites_fractional": [["Ga", 0.9808, 0.0058, 0.4037], ["In", 0.2865, 0.2771, 0.4045], ["Ga", 0.0206, 0.5276, 0.399], ["In", 0.2487, 0.7413, 0.3984], ["Ga", 0.5084, 0.9774, 0.3979], ["In", 0.7089, 0.2085, 0.4083], ["Ga", 0.505, 0.4983, 0.3995], ["In", 0.7813, 0.7698, 0.4182], ["P", 0.12, 0.3716, 0.3652], ["P", 0.3905, 0.1242, 0.3628], ["P", 0.1105, 0.8808, 0.3643], ["P", 0.3919, 0.6252, 0.3601], ["P", 0.6147, 0.3624, 0.3641], ["P", 0.8754, 0.1344, 0.3631], ["P", 0.6297, 0.8537, 0.3632], ["P", 0.8833, 0.6398, 0.365], ["Ga", 0.9988, 0.2504, 0.3225], ["In", 0.2494, 0.0018, 0.3222], ["Ga", 0.9986, 0.7529, 0.322], ["In", 0.2492, 0.4982, 0.3217], ["Ga", 0.5002, 0.2476, 0.3207], ["In", 0.7482, 0.9969, 0.3229], ["Ga", 0.5056, 0.7524, 0.3208], ["In", 0.7521, 0.5019, 0.3245], ["P", 0.1144, 0.125, 0.2812], ["P", 0.3856, 0.375, 0.2812], ["P", 0.1144, 0.625, 0.2812], ["P", 0.3856, 0.875, 0.2812], ["P", 0.6144, 0.125, 0.2812], ["P", 0.8856, 0.375, 0.2812], ["P", 0.6144, 0.625, 0.2812], ["P", 0.8856, 0.875, 0.2812], ["Ga", 0.0, 0.0, 0.241], ["In", 0.25, 0.25, 0.241], ["Ga", 0.0, 0.5, 0.241], ["In", 0.25, 0.75, 0.241], ["Ga", 0.5, 0.0, 0.241], ["In", 0.75, 0.25, 0.241], ["Ga", 0.5, 0.5, 0.241], ["In", 0.75, 0.75, 0.241], ["P", 0.1144, 0.375, 0.2008], ["P", 0.3856, 0.125, 0.2008], ["P", 0.1144, 0.875, 0.2008], ["P", 0.3856, 0.625, 0.2008], ["P", 0.6144, 0.375, 0.2008], ["P", 0.8856, 0.125, 0.2008], ["P", 0.6144, 0.875, 0.2008], ["P", 0.8856, 0.625, 0.2008], ["Ga", 0.0, 0.25, 0.1607], ["In", 0.25, 0.0, 0.1607], ["Ga", 0.0, 0.75, 0.1607], ["In", 0.25, 0.5, 0.1607], ["Ga", 0.5, 0.25, 0.1607], ["In", 0.75, 0.0, 0.1607], ["Ga", 0.5, 0.75, 0.1607], ["In", 0.75, 0.5, 0.1607], ["P", 0.1144, 0.125, 0.1205], ["P", 0.3856, 0.375, 0.1205], ["P", 0.1144, 0.625, 0.1205], ["P", 0.3856, 0.875, 0.1205], ["P", 0.6144, 0.125, 0.1205], ["P", 0.8856, 0.375, 0.1205], ["P", 0.6144, 0.625, 0.1205], ["P", 0.8856, 0.875, 0.1205], ["Ga", 0.0095, 0.9906, 0.0835], ["In", 0.2502, 0.2503, 0.0783], ["Ga", 0.0037, 0.4979, 0.08], ["In", 0.2535, 0.7461, 0.0766], ["Ga", 0.4926, 0.0083, 0.0796], ["In", 0.7374, 0.2606, 0.0801], ["Ga", 0.5004, 0.5055, 0.075], ["In", 0.7512, 0.7455, 0.0789], ["P", 0.11, 0.3712, 0.037], ["P", 0.3806, 0.1282, 0.0353], ["P", 0.1153, 0.8799, 0.0386], ["P", 0.385, 0.6273, 0.0297], ["P", 0.6176, 0.381, 0.0323], ["P", 0.8796, 0.1131, 0.0517], ["P", 0.6098, 0.8822, 0.0429], ["P", 0.8873, 0.6139, 0.039], ["Ga", 0.9949, 0.2092, 0.0095], ["In", 0.2441, 0.002, 0.9916], ["Ga", 0.9834, 0.7596, 0.0021], ["In", 0.2533, 0.4768, 0.9903], ["Ga", 0.4848, 0.2631, 0.9925], ["In", 0.7666, 0.9905, 0.0076], ["Ga", 0.4952, 0.7911, 0.9955], ["In", 0.8043, 0.4511, 0.9949], ["O", 0.5327, 0.0987, 0.8141], ["Ca", 0.2121, 0.781, 0.6526], ["Ca", 0.4202, 0.6322, 0.705], ["O", 0.9091, 0.2591, 0.8874], ["Ca", 0.2529, 0.0127, 0.4347], ["Ca", 0.9996, 0.6978, 0.7531], ["Ca", 0.5402, 0.5343, 0.789], ["O", 0.1522, 0.3654, 0.5963], ["O", 0.863, 0.0635, 0.7227], ["O", 0.2263, 0.5775, 0.6459], ["O", 0.8822, 0.4917, 0.9458], ["O", 0.2764, 0.7716, 0.7095], ["Nb", 0.7327, 0.7378, 0.5121], ["O", 0.3804, 0.4369, 0.5236], ["O", 0.5647, 0.6904, 0.5952], ["O", 0.3302, 0.6362, 0.4829], ["Ca", 0.4796, 0.0553, 0.6693], ["O", 0.5762, 0.2226, 0.6854], ["Nb", 0.7271, 0.8539, 0.9326], ["O", 0.7754, 0.1129, 0.6537], ["O", 0.5961, 0.8884, 0.7816], ["Ca", 0.0122, 0.3348, 0.937], ["Ca", 0.6499, 0.2707, 0.814], ["Ca", 0.9236, 0.7928, 0.5771], ["O", 0.2424, 0.3182, 0.7576], ["O", 0.0664, 0.8539, 0.7834], ["Ca", 0.9851, 0.2757, 0.4476], ["Ca", 0.8825, 0.2816, 0.6426], ["Ca", 0.7407, 0.2062, 0.9298], ["Nb", 0.6235, 0.7996, 0.6282], ["O", 0.3597, 0.5643, 0.765], ["O", 0.3804, 0.4263, 0.429], ["O", 0.983, 0.22, 0.5122], ["O", 0.7317, 0.1421, 0.8626], ["O", 0.4009, 0.0597, 0.7461], ["O", 0.0747, 0.7319, 0.5296], ["Ca", 0.9837, 0.0311, 0.7716], ["O", 0.5524, 0.9462, 0.6131], ["O", 0.7892, 0.2534, 0.4608], ["O", 0.562, 0.181, 0.9557], ["O", 0.6658, 0.172, 0.7585], ["O", 0.0817, 0.1163, 0.977], ["Ca", 0.3585, 0.2014, 0.815], ["Nb", 0.897, 0.6751, 0.6652], ["O", 0.776, 0.0166, 0.9467], ["O", 0.8672, 0.2159, 0.5805], ["O", 0.715, 0.1277, 0.5289], ["O", 0.2345, 0.0038, 0.9263], ["O", 0.5983, 0.5678, 0.4342], ["Ca", 0.243, 0.9, 0.7536], ["O", 0.8398, 0.7966, 0.8994], ["O", 0.0611, 0.7618, 0.9571], ["Nb", 0.7364, 0.1563, 0.7059], ["Ca", 0.3412, 0.3158, 0.5737], ["Ca", 0.3722, 0.0157, 0.5873], ["O", 0.0167, 0.0263, 0.8826], ["Nb", 0.8401, 0.5372, 0.8232], ["Nb", 0.3113, 0.4756, 0.4782], ["O", 0.6092, 0.607, 0.7355], ["Nb", 0.1106, 0.4686, 0.6349], ["Ca", 0.7254, 0.0456, 0.59], ["Ca", 0.9112, 0.963, 0.6687], ["O", 0.8916, 0.4201, 0.7919], ["Ca", 0.7516, 0.47, 0.464], ["O", 0.0641, 0.9513, 0.5666], ["Ca", 0.007, 0.6116, 0.9222], ["O", 0.3011, 0.2032, 0.6812], ["O", 0.6855, 0.4871, 0.8315], ["O", 0.2911, 0.1982, 0.4556], ["O", 0.1639, 0.4761, 0.938], ["Ca", 0.499, 0.7284, 0.4569], ["O", 0.0608, 0.3698, 0.6733], ["O", 0.3742, 0.3553, 0.9675], ["O", 0.8728, 0.924, 0.4314], ["O", 0.1412, 0.2538, 0.8915], ["O", 0.2049, 0.9486, 0.4939], ["O", 0.4681, 0.201, 0.6155], ["O", 0.5535, 0.7805, 0.6748], ["Nb", 0.1872, 0.0938, 0.6729], ["O", 0.1577, 0.4342, 0.4829], ["O", 0.7778, 0.8835, 0.5326], ["O", 0.8661, 0.7907, 0.7039], ["O", 0.9534, 0.533, 0.8616], ["O", 0.8551, 0.9811, 0.8237], ["O", 0.128, 0.0241, 0.7164], ["O", 0.073, 0.0986, 0.4338], ["Ca", 0.7378, 0.0076, 0.4751], ["O", 0.4807, 0.3454, 0.7882], ["Ca", 0.0688, 0.1615, 0.5802], ["O", 0.6107, 0.9183, 0.9011], ["O", 0.6214, 0.7602, 0.961], ["O", 0.8053, 0.6539, 0.552], ["Ca", 0.0295, 0.601, 0.4805], ["O", 0.7645, 0.3998, 0.529], ["O", 0.359, 0.1726, 0.8845], ["O", 0.831, 0.6639, 0.4732], ["O", 0.9238, 0.5649, 0.7037], ["O", 0.974, 0.1901, 0.8142], ["O", 0.0506, 0.1229, 0.6436], ["O", 0.4927, 0.4378, 0.598], ["Ca", 0.6955, 0.5218, 0.5844], ["Nb", 0.2479, 0.4584, 0.7833], ["Ca", 0.96, 0.8295, 0.8386], ["O", 0.3999, 0.9021, 0.9742], ["O", 0.2547, 0.1442, 0.5582], ["Ca", 0.4241, 0.2939, 0.726], ["O", 0.8122, 0.308, 0.7052], ["O", 0.7805, 0.8665, 0.6207], ["O", 0.6244, 0.0015, 0.7125], ["O", 0.4872, 0.4369, 0.6795], ["Nb", 0.1668, 0.8637, 0.537], ["O", 0.6677, 0.8248, 0.4636], ["O", 0.1029, 0.5242, 0.7712], ["Ca", 0.6974, 0.4868, 0.6952], ["O", 0.9378, 0.4648, 0.4392], ["O", 0.0089, 0.784, 0.643], ["O", 0.3925, 0.8746, 0.4219], ["Nb", 0.5384, 0.3398, 0.6385], ["Nb", 0.8246, 0.248, 0.529], ["O", 0.2192, 0.0618, 0.8335], ["O", 0.2799, 0.983, 0.646], ["Ca", 0.1728, 0.1511, 0.5004], ["Ca", 0.9869, 0.3936, 0.7332], ["Ca", 0.4579, 0.033, 0.9278], ["Ca", 0.6747, 0.7944, 0.7292], ["Nb", 0.9006, 0.1221, 0.8557], ["O", 0.3029, 0.8253, 0.5651], ["O", 0.9691, 0.5516, 0.6251], ["O", 0.8599, 0.6855, 0.8008], ["Nb", 0.5543, 0.037, 0.7635], ["O", 0.8547, 0.847, 0.9825], ["O", 0.6992, 0.3795, 0.6334], ["O", 0.7437, 0.6414, 0.6481], ["Nb", 0.2046, 0.1022, 0.8838], ["O", 0.6073, 0.0692, 0.428], ["O", 0.1273, 0.6279, 0.4242], ["O", 0.579, 0.6758, 0.5163], ["Ca", 0.3021, 0.3633, 0.9061], ["Ca", 0.6612, 0.9654, 0.8418], ["Ca", 0.0434, 0.3576, 0.8432], ["O", 0.8723, 0.2742, 0.9797], ["Ca", 0.004, 0.9524, 0.9432], ["Ca", 0.4232, 0.6333, 0.5523], ["O", 0.2467, 0.4109, 0.8346]]}, "definitions": "The barrier for holes is the channel's valence edge less the insulator's, and that for electrons is the insulator's conduction edge less the channel's. By our own rule, the glass's valence edge passes over one filled level for every 20 anions, which in oxides usually puts it 0.2 to 0.7 eV under the highest, and with nitrogen can put it further. Its conduction edge passes over up to as many empty levels that are spread over fewer than ten atoms.", "run_times": ["r²SCAN and HSE06 on the channel's crystal in our DFT code (8 atoms): 85 s on 16 vCPUs (Intel Xeon).", "melt, quench and vibrations of the glass with PET-MAD, 6 runs (98 atoms): 1,419 to 2,240 s each on 4 vCPUs (AMD EPYC).", "r²SCAN relaxation of the glass in our DFT code, 6 runs (98 atoms): 132 to 799 s each on 16 vCPUs (AMD EPYC, Intel Xeon).", "levels of the glass in our DFT code, once with HSE06 and twice with dielectric-dependent PBE0, 6 runs (98 atoms): 258 to 812 s each on 16 vCPUs (AMD EPYC, Intel Xeon).", "melt and quench of the insulator on the channel with PET-MAD, 10 runs (232 atoms): 438 to 1,785 s each on 16 vCPUs (AMD EPYC, Intel Xeon).", "r²SCAN relaxation of the stack in our DFT code, 10 runs (232 atoms): 177 to 424 s each on 16 vCPUs (AMD EPYC, Intel Xeon)."]}